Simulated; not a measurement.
{"material": "amorphous SiO₂/largely crystalline HfO₂ with an oxide layer of 50% B and 50% Ca", "family": "dipole layers between amorphous silica and largely crystalline hafnia", "design": {"dopant": "Ca", "codopant": "B", "share": 50}, "added_cations_1e14_per_cm2": {"B": 3.63, "Ca": 3.63}, "method": "Learned potentials made this structure. NEP89 quenched the two films, and PET-MAD relaxed them, and then, with every mass set to 25 u, melted the middle of the stack at 5000 K, held it at 3200 K for 4.5 ps, cooled it to 1400 K in 9 ps and then to 100 K, and relaxed it. r²SCAN at 500 eV (PAW, Γ point, dipole correction) then relaxed it for up to 12 steps, towards 0.12 eV/Å. Atoms tagged 0 stayed where the potentials put them, and those tagged 2 moved as one body. The undoped stacks' and crystalline oxides' values were calculated beforehand in the DFT code, with the same PAW files. A threshold shift is the vacuum step of a blank, which is the same stack with a layer of HfO₂, less this stack's.", "check_against_measurements": "This method missed its check: for six elements, differences between mean shifts were 0.32 V off, where 0.25 was allowed and predicting no change gives 0.44. That supports a large change's direction, and not its size. The other quantities are unchecked. No measured shift was compared for B. No measured shift was compared for Ca.", "limits": "There is no silicon channel, gate metal or fixed charge, and the layer was put at the interface by hand. The potentials have no explicit long-range electrostatics. PET-MAD's energies favour large dipoles more than r²SCAN's do, so it probably exaggerates differences between layers. The slab's free faces can set its gap. The melt's height is fixed by an assumed volume for each oxide, which the added thickness mostly repeats.", "note": "This is one small glass. Its step scatters from glass to glass by 0.6 to 1.2 V, depending on the layer, so only the mean of many is a prediction. A state's shares are as the DFT code divides it among the atoms, and another division would give other shares.", "zero_of_the_shifts": "The blank only adds HfO₂ to HfO₂, which should shift nothing, yet its vacuum step lies 0.26 ± 0.05 V from that of the stack with no layer, for an unknown cause. So the zero of these shifts is unsure by about that much, and those from the blank were mostly more negative than the measured ones.", "threshold_shift_of_all_cells_V": {"mean": -0.657, "standard_error": 0.076, "cells": 128, "mean_from_the_stack_with_no_layer": -0.392}, "r2SCAN": {"vacuum_step_hafnia_less_silica_eV": -0.058, "slab_gap_eV": 4.164, "highest_filled_state_shares": {"Si": 0.0, "O": 0.96, "Hf": 0.04, "B": 0.0, "Ca": 0.0}, "lowest_empty_state_shares": {"Si": 0.09, "O": 0.57, "Hf": 0.24, "B": 0.02, "Ca": 0.08}, "threshold_shift_V": -1.542, "largest_force_left_eV_per_angstrom": 0.063, "dopants": {"B": {"effective_coordination_number": 2.69, "oxygen_bond_angstrom": 1.346, "share_of_its_oxygens_on_Si": 0.27, "share_of_its_oxygens_on_Hf": 0.45}, "Ca": {"effective_coordination_number": 5.17, "oxygen_bond_angstrom": 2.35, "share_of_its_oxygens_on_Si": 0.26, "share_of_its_oxygens_on_Hf": 0.68}}, "Si_O_Si_bridges": 45, "oxygens_on_one_Si": 6, "O_O_bonds": 0}, "structure_from_the_learned_potentials": {"cell_angstrom": [10.5, 10.5, 29.0], "elements": "Si Si Si Si O Si O O O O O O O O Si O Si O O O O Si Si O Si O Si Si O Si O Si O O Si O O Si Si O Si O O O Si O Si O O O O O O O O Si O O O Si O O O O O O Si O O O Si O O O O Hf Hf Hf O O Hf O Hf O Hf O O Hf O O Hf Hf O O Hf Hf O O Hf Hf O O O O Hf O O Hf O Hf O O Hf O O O O O O O Hf O O O O Hf Hf O O O O O Hf Hf O O O O O O O O Hf Hf O O B Ca B O O B B Ca O O O Ca O O Ca O", "tags": "101101010100101010011001100100000010100100011100110111110010110101011110122222222111122111122121111111221112212121212212111211212211122212122222111111111111111111", "positions_angstrom": [[5.193, 9.869, 11.932], [0.029, 0.477, 6.454], [3.933, 1.858, 11.806], [1.383, 1.06, 10.101], [0.359, 4.674, 5.814], [9.27, 2.428, 11.233], [9.82, 3.483, 7.836], [8.336, 1.202, 11.73], [0.684, 6.24, 8.024], [6.776, 9.555, 12.098], [0.181, 1.954, 5.802], [3.672, 9.9, 8.106], [10.128, 7.556, 10.399], [10.15, 7.222, 5.825], [4.435, 3.91, 9.737], [7.643, 7.976, 5.903], [10.288, 6.233, 9.41], [6.54, 6.491, 7.701], [8.519, 3.264, 5.534], [4.937, 10.218, 10.362], [1.351, 8.511, 12.285], [5.299, 6.483, 8.713], [2.772, 0.63, 7.504], [1.642, 4.398, 12.607], [8.188, 10.117, 11.504], [7.267, 3.893, 7.756], [9.726, 9.904, 8.974], [2.01, 5.132, 11.202], [4.418, 3.445, 8.205], [9.18, 8.419, 6.33], [9.658, 9.838, 5.654], [4.358, 3.107, 6.634], [4.987, 6.878, 5.623], [2.139, 1.494, 8.732], [10.256, 2.626, 14.02], [1.559, 10.446, 6.662], [2.395, 8.262, 17.413], [0.732, 6.16, 6.394], [6.57, 6.749, 6.113], [5.245, 7.96, 9.328], [3.713, 6.039, 6.285], [9.44, 8.628, 7.949], [3.912, 6.239, 7.889], [4.84, 2.658, 10.707], [4.171, 9.158, 9.419], [2.811, 6.468, 11.619], [8.556, 4.02, 8.711], [9.779, 0.637, 7.898], [4.791, 0.763, 12.647], [9.838, 7.014, 13.167], [2.232, 6.563, 5.892], [0.2, 2.047, 10.57], [5.363, 5.265, 9.808], [9.395, 9.352, 12.283], [8.432, 3.26, 10.133], [10.3, 7.973, 12.006], [7.074, 5.351, 5.463], [8.817, 5.601, 9.034], [7.491, 5.852, 15.459], [9.993, 3.36, 6.225], [0.603, 5.27, 10.438], [2.565, 1.126, 11.23], [3.708, 4.437, 5.937], [0.601, 10.129, 9.843], [3.584, 1.677, 6.546], [9.651, 3.172, 12.621], [7.146, 3.866, 6.131], [2.935, 4.246, 10.238], [2.845, 8.594, 10.141], [8.412, 9.902, 9.916], [2.785, 8.08, 11.674], [5.812, 2.971, 5.901], [0.78, 8.098, 19.531], [0.683, 6.689, 23.484], [7.686, 6.688, 23.477], [4.186, 0.07, 22.007], [5.935, 2.734, 23.107], [7.686, 0.071, 22.008], [5.935, 4.205, 21.715], [9.438, 6.733, 21.522], [9.435, 2.734, 23.114], [0.672, 0.361, 19.873], [4.212, 9.588, 18.278], [5.83, 0.346, 17.953], [8.726, 1.629, 16.151], [5.937, 6.732, 21.522], [9.436, 4.205, 21.723], [2.421, 1.823, 19.368], [9.238, 3.064, 17.74], [4.135, 5.651, 19.873], [7.538, 9.509, 18.04], [7.686, 5.319, 22.004], [7.682, 3.882, 23.535], [7.625, 2.909, 19.713], [0.686, 5.321, 22.01], [7.687, 4.418, 18.296], [7.783, 0.313, 19.705], [4.041, 8.118, 19.561], [0.612, 4.309, 18.218], [0.67, 9.666, 18.211], [9.441, 8.553, 17.873], [3.468, 2.92, 12.938], [2.432, 1.485, 21.525], [2.434, 9.458, 21.723], [9.398, 1.765, 19.456], [0.621, 2.921, 19.704], [5.836, 8.362, 17.779], [0.684, 0.072, 22.01], [5.937, 1.482, 21.524], [5.844, 6.922, 19.383], [2.432, 6.736, 21.526], [4.207, 0.316, 19.911], [4.186, 5.32, 22.006], [7.635, 8.039, 19.537], [4.187, 6.686, 23.48], [4.141, 8.689, 12.395], [9.434, 9.456, 21.718], [4.186, 3.879, 23.533], [0.643, 5.573, 19.878], [5.936, 9.454, 21.718], [5.87, 1.774, 19.393], [9.788, 0.683, 17.765], [7.779, 5.589, 19.918], [0.685, 1.439, 23.485], [1.958, 2.89, 17.557], [9.442, 7.054, 19.375], [2.435, 2.733, 23.11], [6.273, 2.952, 17.59], [7.684, 9.13, 23.535], [0.682, 9.131, 23.535], [4.155, 2.811, 19.32], [9.808, 1.124, 14.49], [2.43, 6.787, 19.353], [2.434, 7.984, 23.111], [4.186, 9.128, 23.534], [0.686, 3.882, 23.537], [1.128, 9.684, 16.053], [7.686, 1.439, 23.484], [0.801, 7.382, 15.675], [4.185, 1.437, 23.479], [2.436, 4.206, 21.721], [9.435, 1.485, 21.528], [5.936, 7.982, 23.107], [9.434, 7.983, 23.108], [2.55, 0.327, 17.955], [1.42, 2.546, 14.019], [5.866, 2.417, 16.31], [2.523, 1.459, 15.921], [6.248, 5.584, 15.457], [8.072, 10.197, 16.163], [2.166, 5.518, 17.826], [1.518, 8.323, 16.265], [2.202, 3.317, 13.182], [9.704, 5.83, 15.063], [9.434, 5.615, 17.854], [9.767, 3.521, 15.245], [6.949, 2.197, 15.506], [9.741, 9.212, 14.819], [6.079, 5.56, 17.99], [5.04, 5.25, 15.453], [4.129, 4.312, 17.454], [4.558, 2.264, 16.088]]}, "structure_after_r2SCAN": {"cell_angstrom": [10.5, 10.5, 29.0], "elements": "Si Si Si Si O Si O O O O O O O O Si O Si O O O O Si Si O Si O Si Si O Si O Si O O Si O O Si Si O Si O O O Si O Si O O O O O O O O Si O O O Si O O O O O O Si O O O Si O O O O Hf Hf Hf O O Hf O Hf O Hf O O Hf O O Hf Hf O O Hf Hf O O Hf Hf O O O O Hf O O Hf O Hf O O Hf O O O O O O O Hf O O O O Hf Hf O O O O O Hf Hf O O O O O O O O Hf Hf O O B Ca B O O B B Ca O O O Ca O O Ca O", "tags": "101101010100101010011001100100000010100100011100110111110010110101011110122222222111122111122121111111221112212121212212111211212211122212122222111111111111111111", "positions_angstrom": [[5.19, 9.895, 11.932], [0.029, 0.477, 6.454], [3.908, 1.869, 11.813], [1.376, 1.068, 10.104], [0.359, 4.674, 5.814], [9.259, 2.449, 11.22], [9.82, 3.483, 7.836], [8.37, 1.2, 11.739], [0.684, 6.24, 8.024], [6.775, 9.581, 12.103], [0.181, 1.954, 5.802], [3.672, 9.9, 8.106], [10.118, 7.579, 10.383], [10.15, 7.222, 5.825], [4.431, 3.913, 9.738], [7.643, 7.976, 5.903], [10.282, 6.249, 9.412], [6.54, 6.491, 7.701], [8.519, 3.264, 5.534], [4.957, 10.226, 10.355], [1.326, 8.447, 12.295], [5.299, 6.483, 8.713], [2.772, 0.63, 7.504], [1.655, 4.487, 12.592], [8.196, 10.118, 11.507], [7.267, 3.893, 7.756], [9.726, 9.904, 8.974], [2.023, 5.168, 11.17], [4.418, 3.445, 8.205], [9.18, 8.419, 6.33], [9.658, 9.838, 5.654], [4.358, 3.107, 6.634], [4.987, 6.878, 5.623], [2.139, 1.494, 8.732], [10.132, 2.836, 13.989], [1.559, 10.446, 6.662], [2.092, 8.636, 17.416], [0.732, 6.16, 6.394], [6.57, 6.749, 6.113], [5.222, 7.956, 9.332], [3.713, 6.039, 6.285], [9.44, 8.628, 7.949], [3.912, 6.239, 7.889], [4.823, 2.668, 10.716], [4.166, 9.171, 9.429], [2.864, 6.492, 11.536], [8.556, 4.02, 8.711], [9.779, 0.637, 7.898], [4.792, 0.79, 12.639], [9.744, 6.905, 13.08], [2.232, 6.563, 5.892], [0.203, 2.067, 10.582], [5.37, 5.26, 9.801], [9.379, 9.335, 12.303], [8.4, 3.223, 10.097], [10.266, 7.937, 12.023], [7.074, 5.351, 5.463], [8.817, 5.601, 9.034], [7.321, 5.622, 15.834], [9.993, 3.36, 6.225], [0.611, 5.288, 10.418], [2.562, 1.108, 11.222], [3.708, 4.437, 5.937], [0.591, 10.142, 9.846], [3.584, 1.677, 6.546], [9.57, 3.305, 12.548], [7.146, 3.866, 6.131], [2.926, 4.25, 10.215], [2.824, 8.656, 10.149], [8.41, 9.907, 9.915], [2.771, 8.095, 11.668], [5.812, 2.971, 5.901], [0.477, 8.536, 19.531], [0.373, 7.145, 23.459], [7.376, 7.144, 23.452], [3.876, 0.526, 21.981], [5.625, 3.19, 23.082], [7.376, 0.528, 21.983], [5.625, 4.661, 21.689], [9.128, 7.189, 21.496], [9.125, 3.19, 23.088], [0.362, 0.805, 19.851], [3.932, 10.028, 18.282], [5.554, 0.791, 17.952], [8.461, 2.015, 16.129], [5.627, 7.188, 21.496], [9.126, 4.661, 21.698], [2.11, 2.243, 19.369], [8.945, 3.491, 17.668], [3.825, 6.095, 19.843], [7.251, 9.957, 18.058], [7.376, 5.776, 21.979], [7.372, 4.338, 23.509], [7.322, 3.374, 19.631], [0.376, 5.778, 21.984], [7.381, 4.894, 18.157], [7.482, 0.771, 19.706], [3.746, 8.561, 19.548], [0.321, 4.725, 18.218], [0.359, 10.084, 18.228], [9.145, 8.958, 17.839], [3.388, 2.912, 12.926], [2.122, 1.941, 21.499], [2.124, 9.914, 21.698], [9.07, 2.227, 19.442], [0.308, 3.358, 19.699], [5.558, 8.806, 17.772], [0.374, 0.528, 21.984], [5.627, 1.938, 21.499], [5.546, 7.363, 19.36], [2.122, 7.192, 21.501], [3.908, 0.765, 19.888], [3.876, 5.776, 21.98], [7.346, 8.495, 19.529], [3.877, 7.143, 23.454], [4.124, 8.724, 12.383], [9.124, 9.912, 21.693], [3.876, 4.336, 23.507], [0.345, 6.014, 19.851], [5.626, 9.91, 21.692], [5.574, 2.242, 19.377], [9.447, 1.087, 17.77], [7.481, 6.032, 19.834], [0.375, 1.895, 23.459], [1.659, 3.282, 17.553], [9.141, 7.476, 19.353], [2.125, 3.19, 23.084], [5.923, 3.403, 17.548], [7.374, 9.586, 23.509], [0.372, 9.588, 23.51], [3.837, 3.247, 19.314], [9.569, 1.396, 14.492], [2.135, 7.216, 19.328], [2.124, 8.44, 23.086], [3.876, 9.585, 23.508], [0.376, 4.338, 23.512], [0.852, 10.08, 16.064], [7.376, 1.895, 23.458], [0.506, 7.785, 15.656], [3.875, 1.894, 23.453], [2.126, 4.662, 21.695], [9.125, 1.941, 21.502], [5.626, 8.438, 23.082], [9.124, 8.439, 23.082], [2.238, 0.714, 17.975], [1.288, 2.635, 13.957], [5.562, 2.787, 16.297], [2.237, 1.788, 15.977], [6.059, 5.607, 15.581], [7.792, 10.592, 16.146], [1.871, 5.922, 17.807], [1.226, 8.715, 16.282], [2.136, 3.362, 13.147], [9.535, 6.092, 15.152], [9.188, 6.054, 17.806], [9.707, 3.807, 15.174], [6.672, 2.563, 15.52], [9.473, 9.588, 14.922], [5.72, 6.01, 17.951], [4.841, 5.498, 15.353], [3.81, 4.7, 17.461], [4.26, 2.596, 16.057]]}, "run_times": ["melt and quench of 2 cells with the learned potential PET-MAD, 64 runs (162 atoms): 2,116 to 6,489 s each on 4 vCPUs (AMD EPYC, Intel Xeon).", "r²SCAN relaxation, 128 runs (162 atoms): 113 to 1,052 s each on 16 vCPUs (AMD EPYC, Intel Xeon).", "HSE06 single point, 4 runs (162 atoms): 430 to 796 s each on 16 vCPUs (AMD EPYC, Intel Xeon)."]}